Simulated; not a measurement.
{"formula": "Mg5Pd6Sb", "space_group": "Cmmm", "property": "electric field gradients and quadrupole couplings", "method": {"name": "r²SCAN", "program": "our DFT code", "known_error": "In our tests on 74 crystals, 83 quadrupole couplings of various elements lay typically 10% from the measured ones, and within 25% four times in five, though small ones can be far off."}, "notes": ["The gradients are for atoms at rest. Vzz is the tensor's principal value of largest size. A coupling is the size of eQVzz/h, for the isotope's tabulated quadrupole moment Q (Stone, IAEA, INDC(NDS)-0833, 2021). A site's number counts its element's sites in the structure's order.", "Spin–orbit coupling is left out, which can move the gradients at and beside Sb. In our tests it moved some heavy elements' by next to nothing, and Bi's in Bi₂Se₃ by over half."], "caution": "Some of these results are doubtful; see the notes after them.", "structure": {"cell": {"a": 4.529, "b": 13.622, "c": 6.287}, "sites": [["Mg", "2a", 0, 0, 0], ["Mg", "4i", 0, 0.3319, 0], ["Mg", "4j", 0, 0.3305, 0.5], ["Pd", "4l", 0, 0.5, 0.2471], ["Pd", "8n", 0, 0.1667, 0.2508], ["Sb", "2d", 0, 0, 0.5]], "relaxed_in": "r²SCAN", "starting_structure": "a calculated one from the Alexandria database"}, "values": {"sites": {"Mg1": {"Vzz_1e21_V_per_m2": 0.94, "asymmetry": 0.69, "isotope": "25Mg", "quadrupole_coupling_size_MHz": 4.53, "highest_NQR_line_MHz": 1.26}, "Mg2": {"Vzz_1e21_V_per_m2": -0.21, "asymmetry": 0.19, "isotope": "25Mg", "quadrupole_coupling_size_MHz": 1.01, "highest_NQR_line_MHz": 0.301}, "Mg3": {"Vzz_1e21_V_per_m2": -0.29, "asymmetry": 0.52, "isotope": "25Mg", "quadrupole_coupling_size_MHz": 1.39, "highest_NQR_line_MHz": 0.398}, "Pd1": {"Vzz_1e21_V_per_m2": 2.49, "asymmetry": 0.13, "isotope": "105Pd", "quadrupole_coupling_size_MHz": 39.8, "highest_NQR_line_MHz": 11.9}, "Pd2": {"Vzz_1e21_V_per_m2": -1.2, "asymmetry": 0.8, "isotope": "105Pd", "quadrupole_coupling_size_MHz": 19.2, "highest_NQR_line_MHz": 5.25}, "Sb": {"Vzz_1e21_V_per_m2": 2.38, "asymmetry": 0.43, "Vzz_axis": "along c", "isotope": "121Sb", "quadrupole_coupling_size_MHz": 31.2, "highest_NQR_line_MHz": 9.05}}}, "ground_state": {"method": "r²SCAN", "program": "our DFT code", "energy_above_hull_meV_per_atom": 7, "magnetic_order": "none"}, "notes_on_the_results": {"notes": ["By Löwdin's projections, Sb's p orbital along the axis of Vzz holds 1.26 electrons, and the two across it 1.30 each on average. These counts move charge from anions to cations, so they compare only between sites with like neighbours, and to about 0.03 electron. In our tests an imbalance of under 0.2 electron followed the gradient poorly.", "The gradient at Pd1 and Pd2 is what is left of large parts that cancel. In our repeats of gradients over 0.3 × 10²¹ V/m² that passed our other checks, our DFT code's and VASP's sizes differed by over a quarter at 3 of 36 sites of Pd and 12 of 55 of Pt.", "At Mg1, Mg2, Mg3, Pd1 and Pd2, a coarser mesh of k-points may change the gradient by up to a quarter, or by 0.04 × 10²¹ V/m² where it is small.", "The remaining notes are on the crystal's structure and ground state.", "The crystal's relaxation began in space group P2/m with 12 atoms in the primitive cell, and ended within 0.03 Å of the higher symmetry of space group Cmmm."]}, "run_times": {"this_property": ["Our DFT code, r²SCAN single point with electric field gradients, 2 runs (12 atoms): 13 s (480 k-points) and 25 s (980 k-points) on 16 vCPUs (AMD EPYC).", "Our DFT code, r²SCAN single point (12 atoms, 480 k-points): 22 s on 16 vCPUs (AMD EPYC).", "Together these used 16 vCPU-minutes."]}}